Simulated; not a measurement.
{"formula": "LiBaGaN2", "space_group": "C2/m", "property": "effective masses", "method": {"name": "r²SCAN without spin–orbit coupling or phonons, as the bare bands' conductivity masses, averaged over each edge's carriers at 300 K", "program": "The DFT code and BoltzTraP2 26.3.1", "known_error": "In our tests against HSE06 with spin–orbit coupling, r²SCAN's mean masses were 8% off for the electrons of 12 semiconductors and 13% off for the holes of nine, which were mostly too light."}, "notes": ["A carrier's mass is the harmonic mean over directions.", "The distance to the next band is the least at one k-point, among the states within 0.1 eV of the edge.", "The remaining notes are on the crystal's structure and ground state.", "The gap in r²SCAN is typically 20 to 30% too narrow, by our tests."], "values": {"electron_mass_mₑ": 0.27, "electron_masses_by_direction_mₑ": {"along b": 0.18, "at 2° from a": 0.3, "at 2° from the normal to the ab plane": 0.5}, "electron_density_of_states_mass_mₑ": 0.29, "effective_density_of_conduction_states_at_300_K_per_cm3": 3.9e+18, "conduction_bottom_at": "Γ", "distance_to_the_next_conduction_band_eV": 0.99, "hole_mass_mₑ": 1.0, "hole_masses_by_direction_mₑ": {"at 6° from a": 0.4, "along b": 4.3, "at 6° from the normal to the ab plane": 7.1}, "hole_density_of_states_mass_mₑ": 2.8, "effective_density_of_valence_states_at_300_K_per_cm3": 1.2e+20, "valence_top_at": "Γ", "distance_to_the_next_valence_band_eV": 0.0}, "structure": {"cell": {"a": 10.931, "b": 3.463, "c": 7.66, "beta": 99.41}, "sites": [["Li", "4i", 0.1841, 0, 0.0461], ["Ba", "4i", 0.1567, 0, 0.6644], ["Ga", "4i", 0.4451, 0, 0.8343], ["N", "4i", 0.1189, 0, 0.2908], ["N", "4i", 0.3779, 0, 0.0703]], "relaxed_in": "r²SCAN", "starting_structure": "a calculated one from the Alexandria database"}, "ground_state": {"method": "r²SCAN", "program": "dft", "energy_above_hull_meV_per_atom": 53, "magnetic_order": "none"}, "run_times": {"this_property": ["r²SCAN single point with band energies (10 atoms, 81 k-points, bands at 112 k-points): 15 s on 4 vCPUs (Intel Xeon).", "r²SCAN single point with band energies, 4 runs (10 atoms, 81 k-points): from 8 s to 16 s (both of those: bands at 320 k-points) on 16 vCPUs (Intel Xeon), summing to 44 s.", "BoltzTraP2, band interpolation and Boltzmann transport (10 atoms, 4 bands, 626 irreducible k-points): 9 s on 4 vCPUs (Intel Xeon).", "Together these used 13 vCPU-minutes."]}}